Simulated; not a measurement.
{"formula": "FeTaTe2", "space_group": "Cm", "property": "refractive index and optical absorption", "method": {"name": "r²SCAN+rVV10 by independent particles, moved to HSE06's gap, without excitons, local fields, phonons or spin–orbit coupling", "program": "dft", "known_error": "We have no test on magnets, and in our tests on 54 other crystals with direct gaps over 1.2 eV, it missed the refractive index measured below the gap by 3% on average."}, "notes": ["In a magnet one shift for all transitions is crude, and those within an ion's own shell, which colour many such crystals, are missing. Local fields would lower the index and the absorption most for light polarised perpendicular to its layers. In our tests on four layered semiconductors, that index less the one within the layers was 0.2 to 0.6 too high, so a large birefringence may be half the real one, and a small one many times too small or of the wrong sign. If p, d or f levels of Te form a band edge, spin–orbit coupling mixes them, which can brighten a weak or forbidden transition, though not one that parity forbids, and can shrink the spread between polarisations.", "Spin–orbit coupling, which is left out, may change the gap and this spectrum.", "HSE06 can open a false gap in a magnetic chalcogenide, pnictide or intermetallic compound of V, Cr, Fe, Co or Ni that is really a metal, or make a real gap far too wide: in one of our tests three times the measured one.", "The onsets share the error of HSE06's gap. In our tests on 44 magnetic insulators of 3d metals, HSE06 missed the measured gap, mostly an edge of absorption, by 0.7 eV on average, and was usually too wide.", "The remaining notes are on the crystal's structure and ground state.", "r²SCAN's large moments can open a gap in a chalcogenide or pnictide of Fe, Co or Ni that is really a metal, as FeSe is, though a real gap may also be over twice as wide.", "r²SCAN+rVV10 can choose the wrong magnetic order, or give one to a crystal that really has none.", "r²SCAN puts the magnetic metals Cr, Fe and Co too low in energy beside many of their compounds, so this crystal's energy above the hull may be too high."], "structure": {"cell": {"a": 7.028, "b": 4.061, "c": 6.82, "beta": 90.24}, "sites": [["Fe", "2a", 0, 0, 0], ["Ta", "2a", 0.3375, 0, 0.1397], ["Te", "2a", 0.0062, 0, 0.3811], ["Te", "2a", 0.6676, 0, 0.8595]], "relaxed_in": "r²SCAN+rVV10", "starting_structure": "a calculated one from the Alexandria database"}, "values": {"refractive_index_at_long_wavelengths": 5.48, "electronic_permittivity": 30.0, "refractive_index_at_589_nm": 3.67, "refractive_index_at_589_nm_by_polarisation": {"at 5° from c": 3.17, "along b": 3.78, "nearly perpendicular to the bc plane": 4.05}, "birefringence_at_long_wavelengths": 3.328, "birefringence_at_589_nm": 0.881, "abbe_number": null, "onset_of_direct_absorption_at_1_per_μm_eV": 0.26, "onset_above_band_gap_eV": 0.17, "onset_of_direct_absorption_at_10_per_μm_eV": 0.35, "direct_absorption_at_589_nm_per_μm": 29, "efficiency_of_an_ideal_solar_cell_0.5_μm_thick_by_direct_absorption_percent": 0.2}, "ground_state": {"method": "r²SCAN+rVV10", "program": "dft", "energy_above_hull_meV_per_atom": 98, "magnetic_order": "antiferromagnetic"}, "notes_on_the_results": {"notes": ["Every transition is moved down by 0.25 eV, which makes the least direct gap 0.24 eV, as in HSE06. The band gap in HSE06 is 0.09 eV, and without phonons nothing is absorbed between the two.", "The transition across r²SCAN+rVV10's least direct gap is weak: its Kane energy 2|p|²/m is 0.35 eV, as a mean over polarisations. The first transition at that point whose mean Kane energy is 1 eV or more lies 2.01 eV higher.", "Some polarisation reaches 1 per μm at 0.25 eV, and at 0.46 eV all of them do, a spread of 0.21 eV. The first polarisation lies along b and the last along c, 90° apart.", "Up to 7 eV, the mean ε₂, smoothed by 0.1 eV, has peaks of 21 at 0.4 eV, 13 at 1.6 eV, 13 at 2.4 eV and 14 at 3.4 eV.", "Light of 589 nm lies above the direct gap, so the index there is the real part of a complex one, which we haven't tested and which can change fast with the wavelength. The mean index doesn't rise from 656 nm to 486, where it is 3.38 and 3.04, so it has no Abbe number.", "Sunlight (AM1.5G) offers 69.0 mA/cm² above the band gap of 0.09 eV, of which a film 500 nm thick on a mirror, with no reflection at its front, absorbs 69.0 by direct transitions. With only the radiative loss of a perfect absorber with that gap, a film's efficiency would be 0.2%.", "The remaining notes are on the crystal's structure and ground state.", "The crystal's structure is within 0.1 Å of space group P3m1.", "Another structure of this formula, one built by analogy with a form of CoTaTe₂, in space group P2_1/c, lies 50 meV per atom below the crystal."]}, "run_times": {"this_property": ["HSE06 single point with band energies, 6 runs (8 atoms, 45 k-points, spin-polarised): from 60 s to 77 s (both of those: bands at 15 k-points) on 16 vCPUs (AMD EPYC), summing to 6.8 min.", "PBEsol+U single point, 2 runs (8 atoms, 16 k-points, spin-polarised): 7 to 8 s each on 4 vCPUs (AMD EPYC).", "PBEsol+U search for the lowest filling of the orbitals (8 atoms, 16 k-points, spin-polarised, light settings): 92 s on 4 vCPUs (AMD EPYC).", "r²SCAN+rVV10 single point with independent-particle optics (8 atoms, 192 k-points, 96-point k-mesh for the optics, 118 bands, k·p interpolation between the k-points, spin-polarised): 58 s on 16 vCPUs (AMD EPYC).", "r²SCAN+rVV10 single point with independent-particle optics (8 atoms, 192 k-points, 1 k-point for the optics, 31 empty bands, spin-polarised): 42 s on 16 vCPUs (AMD EPYC).", "Together these used 2.4 vCPU-hours."]}}